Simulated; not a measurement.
{"formula": "Hf2VCr3", "space_group": "R-3m", "property": "optical response and colour of a metal", "method": {"name": "r²SCAN", "program": "dft", "known_error": "In our tests on 21 metals, its reflectance near 633 nm missed the measured one by 4 percentage points in the median, but by 19 to 28 in copper, TiN and AuAl₂, and in an earlier test by 38 in VN."}, "notes": ["The spectrum is that of independent particles, without local fields or spin–orbit coupling. The free electrons' damping isn't calculated, but taken as 0.1 eV. The transitions between bands are smeared by 0.1 eV, and their lifetimes, which would smooth peaks and dips, are left out.", "A reflectance is a flat surface's at normal incidence, and the colour is that of its mirror reflection in daylight. They and ε are means over polarisations. The film is free-standing and has that mean ε, and the sunlight is AM1.5G. The sphere is far smaller than the wavelength, and a value for a range is a mean over photon energy.", "These are the figures of the magnetic order that is given, and can change much with that order. The plasma energy and colour can be far off if the moments are false. Its magnetic order, with its orbitals, has less symmetry than the structure, and so adds to any difference between polarisations. Domains, or warmth, would average that part out.", "The lowest plasmon is taken as the first energy at which ε₁ rises through zero with an ε₂ under 2, or under 5 if that zero is sharp. The strongest peak of energy loss can lie far higher. Over 8 eV ε₁ often grazes zero, so the plasmon can be many eV wide, and another zero could have counted. Its energy hasn't been tested against measurement.", "The remaining notes are on the crystal's structure and ground state.", "r²SCAN puts the magnetic metals Cr, Fe and Co too low in energy beside many of their compounds, so one that has been made can seem unstable, most of all where that element is among its competing phases.", "r²SCAN can give a metal moments that are too large, or that the real one lacks, and can choose the wrong order."], "caution": "The crystal's structure or ground state is in some doubt; see the notes after the results.", "values": {"unscreened_plasma_energy_of_free_electrons_eV": 2.86, "polarisation_of_plasmon_and_onset": "across c", "lowest_plasmon_eV": 9.21, "interband_onset_eV": null, "reflectance_percent": {"450 nm": 58, "550 nm": 61, "633 nm": 64, "650 nm": 64}, "permittivity_at_633_nm": {"ε1": -4.6, "ε2": 34}, "interband_ε2": {"0.5 eV": 65, "0.75 eV": 59, "1 eV": 47, "1.25 eV": 45, "1.5 eV": 39, "2 eV": 33, "3 eV": 19, "5 eV": 8.0}, "plasmonic_quality_−ε1/ε2_at_633_nm": 0.13, "colour_CIELAB": {"L*": 82, "a*": 2, "b*": 3, "C*": 4}, "sunlight_absorbed_by_an_opaque_piece_percent": 38, "daylight_through_a_10_nm_film_percent": 16, "width_of_hyperbolic_range_eV": null, "absorption_of_a_small_sphere_in_water_um2_per_um3": {"400 to 700 nm": 11, "700 to 1350 nm": 3.2}, "mean_interband_ε2_from_800_to_2500_nm": 50}, "structure": {"cell": {"a": 5.082, "c": 12.503}, "sites": [["Hf", "6c", 0, 0, 0.3754], ["V", "3a", 0, 0, 0], ["Cr", "9d", 0.5, 0, 0.5]], "relaxed_in": "r²SCAN", "starting_structure": "a calculated one from the Alexandria database"}, "ground_state": {"method": "r²SCAN", "program": "dft", "energy_above_hull_meV_per_atom": 55, "magnetic_order": "ferrimagnetic"}, "notes_on_the_results": {"notes": ["The free electrons' plasma energy is 2.86 eV (2.9 across c and 2.8 along c). The plasmon is given for light polarised across c, where the crystal conducts best. That polarisation's ε₁ first rises through zero at 0.32 eV, but with an ε₂ of 99 that is too damped to count as a plasmon. The lowest zero that is sharp, or has little loss, is the plasmon at 9.21 eV.", "For light polarised across c, the ε₂ of the transitions between bands is already over 1 at 0.3 eV, the lowest energy that is looked at, so no onset is given. A clear window, in which it stays under 1 just above the plasmon, is looked for only where the plasmon lies under 5 eV.", "At 633 nm, depending on the polarisation, the reflectance runs from 63 to 66%, a contrast of 3 points.", "The absorption of a small sphere of it in water has no strong, clear peak between 0.5 and 5 eV, but rises to 66 μm² per μm³ by 5 eV. The sphere's plasmon needs ε₁ near −3.5 and a small ε₂.", "From 1.33 eV to 1.67 eV, ε₁ is negative for one polarisation and positive for another, and that is the widest of several such stretches. But to count as hyperbolic it has to be larger in size than ε₂ in both, and no such range is 0.05 eV wide. Within that stretch it comes nearest at 1.48 eV, where ε is 6.1 + 39i across c and 7.4 + 40i along c.", "The order of its spins splits polarisations that the structure makes alike, so its contrast between polarisations and any hyperbolic range may owe something to that order, and aren't given as values.", "The remaining notes are on the crystal's structure and ground state.", "In its magnetic order, a distortion strains the crystal by up to 2.4%, which is averaged out in the structure that is given."]}, "run_times": {"this_property": ["r²SCAN single point with independent-particle optics (6 atoms, 945 k-points, 113 bands, k·p interpolation between the k-points, spin-polarised): 2.1 min on 16 vCPUs (AMD EPYC)."]}}